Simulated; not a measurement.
{"formula": "Pu2H2Br3Cl", "space_group": "P3m1", "property": "Bader charges", "method": {"name": "r²SCAN+rVV10, with Bader's analysis of the density", "program": "our DFT code", "known_error": "In our tests on over 100 crystals, our DFT code's and VASP's mean charges of an element differed by 0.01 e in the median, and by about 0.3 e at most, in perchlorates, where our DFT code's match a calculation with all the electrons."}, "notes": ["Sites are numbered by element in the order of the structure's list, and are given only where an element's atoms differ by 0.05 e or more.", "A Bader charge is not an oxidation state: in a salt it's usually smaller, and in an alloy it also counts how the atoms share the space.", "Our own script averages the atoms' charges, and gives any maximum of the density on a bond between two like atoms of a non-metal or metalloid to those atoms.", "The values leave out spin–orbit coupling.", "The remaining notes are on the crystal's structure and ground state.", "A partly filled 5f shell has several states in r²SCAN, and a calculation can end in one that is up to 0.1 eV per atom above the lowest, with another gap and another ranking of the magnetic orders.", "r²SCAN puts the filled 5f levels of plutonium too high and the empty ones too low, so the real gap may be much wider than r²SCAN's, as it was by 1.5 to 2 eV in our tests of three dioxides.", "r²SCAN+rVV10 can choose the wrong magnetic order, or give one to a crystal that really has none."], "caution": "The crystal's structure or ground state is in some doubt; see the notes after the results.", "structure": {"cell": {"a": 3.919, "c": 13.688}, "sites": [["Pu", "1a", 0, 0, 0], ["Pu", "1a", 0, 0, 0.4877], ["H", "1b", "1/3", "2/3", 0.4898], ["H", "1c", "2/3", "1/3", 1.0016], ["Br", "1b", "1/3", "2/3", 0.1422], ["Br", "1b", "1/3", "2/3", 0.858], ["Br", "1c", "2/3", "1/3", 0.6308], ["Cl", "1c", "2/3", "1/3", 0.3608]], "relaxed_in": "r²SCAN+rVV10", "starting_structure": "a calculated one from the Open Quantum Materials Database"}, "values": {"mean_charges_e": {"Pu": 1.85, "H": -0.57, "Br": -0.63, "Cl": -0.69}, "charges_of_unlike_sites_e": {"Pu1": 1.83, "Pu2": 1.88}, "mean_basin_volumes_Å3": {"Pu": 19.2, "H": 7.1, "Br": 33.4, "Cl": 29.1}}, "ground_state": {"method": "r²SCAN+rVV10", "program": "our DFT code", "energy_above_hull_meV_per_atom": 0, "magnetic_order": "antiferromagnetic", "kind_of_order_is_decided_in_this_method": false}, "notes_on_the_results": {"notes": ["The remaining notes are on the crystal's structure and ground state.", "The ground state's moments on plutonium are the spins alone, without the orbital moments that spin–orbit coupling brings. The real moments on plutonium, and their order, may be quite different, or they may vanish.", "The magnetic order is undecided, since the lowest states are too close to rank with confidence.", "The gap depends on the order: in r²SCAN+rVV10 and on the same k-points, another state, with a net moment of 10.0 μB per formula unit, has a gap that is 0.15 eV narrower.", "In its magnetic order, a distortion shifts atoms by up to 0.01 Å, which is averaged out in the structure that is given."]}, "run_times": {"this_property": ["Our DFT code, r²SCAN+rVV10 single point with Bader charges (16 atoms, 144 k-points, spin-polarised): 2.4 min on 16 vCPUs (Intel Xeon)."]}}